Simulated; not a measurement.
{"formula": "La2Rh5Zn2Bi", "space_group": "P4/mbm", "property": "orbital make-up of the electronic states", "method": {"name": "r²SCAN, with Löwdin's projections of the states", "program": "our DFT code", "known_error": "In our tests on 61 crystals, our DFT code and VASP agreed within 0.05 eV on a centre and 1 point on a share nine times in ten, but another choice of orbitals often changes a share by 10 to 60% of itself, and typically moves a centre by 0.1 eV, or by 0.3 for an early metal's d and 0.7 for a metal's p."}, "notes": ["Our DFT code projects the states on free atoms' orbitals, made orthogonal by Löwdin's method, and our own script averages over energy, so counts and shares are approximate.", "A shell's centre is the mean energy of the middle 80% of its filled states, over all its element's atoms, and its marks are the means around their 10% and 90% points. Its count includes its share of the bonds, so a formally empty shell has one too.", "In our tests against measurement (in arXiv:1505.05245 and arXiv:2007.11150), r²SCAN put the d states of Zn and Cd 1.6 to 3.2 eV too high.", "Energies are from the Fermi level, and states are counted down to −12 eV, or −17 for La 5d, Zn 3d, Bi 6s and Bi 6p. A shell may have gaps between its marks, so its centre is a mean and needn't be a level. Weight in a distant band can pull a mark far out, and the centre too.", "Densities of states are of both spins, and are converged to about 5%, except beside narrow peaks and in dips. Those at the Fermi level are averaged over about 0.1 eV, so beside a steep edge they take in its tail.", "The rest of the states lies in shells that aren't named, such as most elements' outer s, or in no orbital, as between the atoms. Most metals' empty p shells aren't projected on, so their neighbours' counts and shares take in part of that weight.", "The d shell of La is wide enough to take in part of the neighbours' states, so its weight in the filled states and at the Fermi level can be too high.", "The f shell of La is empty in the free atom, so its count is mixed in from other states, and its weight in the filled states and at the Fermi level depends much on the projection.", "These states are calculated without spin–orbit coupling, which would split Bi 6p."], "structure": {"cell": {"a": 9.86, "c": 3.744}, "sites": [["La", "4g", 0.1772, 0.6772, 0], ["Rh", "2c", 0, 0.5, 0.5], ["Rh", "8j", 0.0691, 0.2143, 0.5], ["Zn", "4g", 0.381, 0.881, 0], ["Bi", "2a", 0, 0, 0]], "relaxed_in": "r²SCAN", "starting_structure": "a calculated one from the Alexandria database"}, "values": {"filled_shells": {"La 5d": {"electrons_per_atom": 2.3, "centre_eV": -2.79, "lower_mark_eV": -5.8, "upper_mark_eV": -0.9}, "La 4f": {"electrons_per_atom": 0.3, "centre_eV": -1.78, "lower_mark_eV": -3.9, "upper_mark_eV": -0.6}, "Rh 4d": {"electrons_per_atom": 8.5, "centre_eV": -2.04, "lower_mark_eV": -3.8, "upper_mark_eV": -0.8}, "Zn 3d": {"electrons_per_atom": 9.9, "centre_eV": -7.31, "lower_mark_eV": -7.5, "upper_mark_eV": -6.9}, "Bi 6s": {"electrons_per_atom": 1.7, "centre_eV": -11.47, "lower_mark_eV": -11.9, "upper_mark_eV": -7.3}, "Bi 6p": {"electrons_per_atom": 3.3, "centre_eV": -3.48, "lower_mark_eV": -5.3, "upper_mark_eV": -0.9}}, "states_at_the_fermi_level_per_eV_per_atom": 0.37, "mean_states_per_eV_per_atom_in_ranges_from_the_fermi_level": {"−1.5 to 0 eV": 1.14, "−0.3 to 0 eV": 0.47, "0 to 0.3 eV": 0.36, "0 to 1.5 eV": 0.36}, "shares_at_the_fermi_level_percent": {"Rh 4d": 56, "La 5d": 13, "Bi 6p": 9, "La 4f": 2, "Bi 6s": 2, "Zn 3d": 1, "the rest": 18}, "states_at_the_fermi_level_per_eV_per_atom_of_its_element": {"La 5d": 0.24, "La 4f": 0.034, "Rh 4d": 0.41, "Zn 3d": 0.012, "Bi 6s": 0.059, "Bi 6p": 0.32}}, "ground_state": {"method": "r²SCAN", "program": "our DFT code", "energy_above_hull_meV_per_atom": 58, "magnetic_order": "none"}, "notes_on_the_results": {"notes": ["Within 1.5 eV of the Fermi level the density of states, per eV and atom and averaged over about 0.1 eV, is highest (1.86) at −1.30 eV. Within 1.5 eV of the Fermi level it is lowest (0.28) at +0.40 eV."]}, "run_times": {"this_property": ["Our DFT code, r²SCAN single point with density of states (20 atoms, 160 k-points, 882-point k-mesh for the density of states): 1.8 min on 16 vCPUs (Intel Xeon)."]}}